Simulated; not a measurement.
{"formula": "CaCu2F11", "space_group": "I4/mcm", "property": "relaxed structure and formation energy", "method": {"name": "r²SCAN", "program": "dft", "known_error": "On oxides and halides in our tests, it missed measured formation enthalpies by 0.07 eV per atom and volumes by 1% on average. Its competing phases and elements may have used any of our builds. Put on one zero, their energies agreed within 0.13 meV per atom in nine of ten, but about one magnetic run in fifty ended in another state."}, "notes": ["A learned potential took the relaxation's first steps, and DFT finished it. No distortion of lower symmetry was looked for, except any that an order of spins or orbitals brings, so the crystal may be unstable against one.", "The hull is built from a list of measured and predicted phases of these elements, in the same method. Most of those were relaxed by a learned potential and then loosely by DFT, which in a few left the potential's cell as it was.", "In our tests the cohesive energies of 22 transition metals missed by 0.4 eV per atom on average, and a compound carries its elements' errors in proportion.", "A label such as F1 counts that element's sites, in the structure's order.", "The formation energy is relative to fcc Ca, fcc Cu and F₂ molecules.", "Our list of phases has no other structure of this formula, so none was compared.", "DFT overbinds the F₃⁻ ion. In our test of the free ion, F⁻ and F₂ bind by 1.03 eV in CCSD(T), but by 1.76 in r²SCAN and 1.24 in HSE06. So a crystal that holds it can seem more stable than it is, by about that difference for each ion. In our tests on three salts of Br₃⁻ and I₃⁻, which are measured from the solid halogens, r²SCAN and HSE06 differed by under 0.1 eV, against 0.6 to 0.7 for those of F₃⁻.", "r²SCAN can choose the wrong magnetic order, or give one to a crystal that really has none."], "caution": "Some of these results are doubtful; see the notes after them.", "structure": {"cell": {"a": 8.766, "c": 9.86}, "sites": [["Ca", "4a", 0, 0, 0.25], ["Cu", "8h", 0.2009, 0.7009, 0], ["F", "4d", 0, 0.5, 0], ["F", "8h", 0.3546, 0.8546, 0], ["F", "32m", 0.0939, 0.2072, 0.3744]], "relaxed_in": "r²SCAN", "before_relaxation": {"source": "a calculated one from the Alexandria database", "space_group": "I4/mcm", "cell": {"a": 8.955, "c": 9.971}, "sites": [["Ca", "4a", 0, 0, 0.25], ["Cu", "8h", 0.2051, 0.7051, 0], ["F", "4d", 0, 0.5, 0], ["F", "8h", 0.36, 0.86, 0], ["F", "32m", 0.0963, 0.2049, 0.3737]]}}, "values": {"formation_energy_eV_per_atom": -1.738, "energy_above_hull_meV_per_atom": 132, "cohesive_energy_eV_per_atom": 3.13, "band_gap_eV": 0.95, "gap_is_direct": false, "least_direct_gap_eV": 0.96, "density_g_per_cm3": 3.3, "volume_Å3_per_atom": 13.53, "magnetic_order": "antiferromagnetic", "kind_of_order_is_decided_in_this_method": true, "net_moment_μB_per_formula_unit": 0.0, "dimensions_of_bonding": 3, "is_polar": false, "nearest_neighbours_Å": {"Cu–F": 1.75, "F–F": 1.8, "Ca–F": 2.34}, "neighbours": {"Ca": "8 F at 2.34 Å [CaF₈ square antiprism]", "Cu": "6 F (4 at 1.75, 1 at 1.90 and 1 at 2.49 Å)", "F1": "2 F at 1.80 Å (180° apart) and 2 Cu at 2.49 Å", "F2": "1 F at 1.80 Å and 1 Cu at 1.90 Å (F–F–Cu 180°)", "F3": "1 Cu at 1.75 Å and 1 Ca at 2.34 Å"}, "lowest_mixture_of_other_formulas": [{"formula": "CuF3", "space_group": "R-3c", "share_of_atoms": 0.571, "formation_energy_eV_per_atom": -1.662, "structure_is_from": "our own calculations"}, {"formula": "F2", "space_group": "C2/c", "share_of_atoms": 0.214, "formation_energy_eV_per_atom": -0.048, "structure_is_from": "the Materials Project"}, {"formula": "CaF2", "space_group": "Fm-3m", "share_of_atoms": 0.214, "formation_energy_eV_per_atom": -4.245, "structure_is_from": "the Materials Project"}], "energy_above_that_mixture_meV_per_atom": 132}, "notes_on_the_results": {"notes": ["Through its 8 F, Ca shares corners with 8 Cu. Through its 6 F, Cu shares corners with 4 Ca and 1 Cu (Cu–F–Cu 180°).", "The band gap is indirect, from Γ to the zone-boundary point k = (0.5, 0.5, 0). The least direct gap lies at a point near k = (0.73, 0.27, 0.06). Here k is in the reciprocal axes of the conventional cell.", "Without a U, the gap in r²SCAN of a compound with moments on an open d shell can be several times too narrow."]}, "run_times": {"relaxation_and_ground_state": ["The learned potential PET-MAD, first guess at the structure, which DFT may not use (28 atoms): 11 s on 4 vCPUs (Intel Xeon).", "r²SCAN single point, 2 runs (28 atoms): 13 s (75 k-points, light settings) and 19 s (3×3×3 k-mesh, spin-polarised) on 4 vCPUs.", "r²SCAN single point, 9 runs (spin-polarised): from 8 s (28 atoms, 75 k-points, light settings) to 25 s (56 atoms, 32 k-points, light settings) on 16 vCPUs (AMD EPYC), summing to 2.4 min.", "r²SCAN relaxation, 3 runs (28 atoms, spin-polarised): from 16 s (5×5×5 k-mesh, 2 steps) to 29 s (5×5×5 k-mesh, 5 steps) on 16 vCPUs (AMD EPYC), summing to 69 s.", "r²SCAN single point, 2 runs (28 atoms, 75 k-points, spin-polarised, light settings): 42 to 93 s each on 16 vCPUs (AMD EPYC).", "r²SCAN single point with band energies, 2 runs (28 atoms, 5×5×5 k-mesh, spin-polarised): 44 s (bands at 89 k-points) and 52 s (bands at 82 k-points) on 16 vCPUs (AMD EPYC).", "Together these used 2.0 vCPU-hours."]}}